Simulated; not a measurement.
{"formula": "Ba2BiSbO6", "space_group": "R-3", "property": "point defect", "of": {"defect": "Pb on Bi's site"}, "method": {"name": "HSE06 supercell at one k-point, with the atoms held where r²SCAN left them after a search in PBEsol, and corrected for its size", "program": "VASP 6.6.1, with our DFT code for the band gap and the permittivities, and pydefect 0.10.1 for the correction"}, "notes": ["Charges from +1 to −1 were calculated, in a supercell of 60 atoms whose images lie 10.4 Å apart. There, at one mean-value k-point, away from Γ, VASP relaxed eight defect structures with PBEsol, and then, with r²SCAN, the best at each charge that the defect held. A relaxation stops, often at its first step in the second functional, once it is predicted to gain under 4 meV more in the first or 8 meV in the second, and that gain is counted. One that runs out of steps may have up to 50 meV left. The size correction (after Kumagai and Oba) uses a static permittivity of 29 to 35 by axis.", "Spin–orbit coupling is left out, and could move a level in the 6p shell of Pb by half an eV or more, though hardly one in its 6s shell.", "Only the nearest neighbours are listed, so longer bonds may be left out.", "In such a compound of Bi, HSE06's gap may be too wide as well as too narrow, and the levels' depths err with it.", "The remaining notes are on the crystal's structure and ground state.", "With spin–orbit coupling a gap in r²SCAN is usually too narrow, so it needn't be nearer the real one than the gap without."], "structure": {"cell": {"a": 6.08, "c": 14.73}, "sites": [["Ba", "6c", 0, 0, 0.251], ["Bi", "3a", 0, 0, 0], ["Sb", "3b", 0, 0, 0.5], ["O", "18f", 0.027, 0.4679, 0.2448]], "relaxed_in": "r²SCAN", "starting_structure": "a measured one from the Crystallography Open Database"}, "values": {"host_band_gap_eV": 2.87, "stable_charges": [1, -1], "transition_levels": [{"charges": "+1/-1", "above_valence_band_eV": 0.92, "below_conduction_band_eV": 1.95}]}, "ground_state": {"method": "r²SCAN", "program": "our DFT code", "energy_above_hull_meV_per_atom": 0, "magnetic_order": "none"}, "notes_on_the_results": {"notes": ["VASP then ran HSE06 on three of the defect's structures and on the perfect cell, with the atoms held. Those are the states that were stable in r²SCAN or might become so, and the hybrid hasn't tested any other charge. The valence-band top is the perfect cell's highest level, moved by r²SCAN's step from its k-point to the true top, and the gap of 2.9 eV is HSE06's by our DFT code. These values leave out spin–orbit coupling, which narrows the ground state's gap by 0.27 eV.", "As the Fermi level rises through the gap, the defect's charge goes from +1 to −1. (+1/−1) lies 0.92 eV above the valence-band top and 1.95 eV below the conduction-band bottom. It takes more than one electron at once (negative U), and there the charge 0 lies 0.15 eV higher.", "Counting from the valence-band top, the study from r²SCAN's energies, in the same gap, has (+1/−1) at 1.03 eV.", "At a charge of −1, it has 6 O at 2.39 Å, where Bi had 6 O at 2.32 Å. At a charge of +1, it has 6 O at 2.22 Å, where Bi had 6 O at 2.32 Å.", "The remaining notes are on the crystal's structure and ground state.", "Without spin–orbit coupling, a wide gap in r²SCAN of an oxide of Bi is typically within about 10% of the measured edge of absorption."], "on_the_method": {"known_error": "Only two deep acceptors' levels were checked, which were 0.06 and 0.13 eV deeper than measured."}}, "run_times": {"this_property": ["Our DFT code, r²SCAN single point (10 atoms, 4×4×4 k-mesh): 6 s on 4 vCPUs (AMD EPYC).", "Our DFT code, HSE06 single point with band energies (10 atoms, 4×4×4 k-mesh, bands at 2 k-points): 34 s on 16 vCPUs (AMD EPYC).", "Our DFT code, r²SCAN single point with band energies (10 atoms, 5×5×5 k-mesh, bands at 4 k-points): 9 s on 4 vCPUs (AMD EPYC).", "Our DFT code, r²SCAN DFPT Γ-point phonons, permittivity and Born charges with their ground state (10 atoms, 4×4×4 k-mesh, further k-points of its own for the field's response): 26 s on 16 vCPUs (AMD EPYC).", "pydefect, finite-size charge corrections, 10 runs: 2 to 3 s each on 4 vCPUs (AMD EPYC), summing to 21 s.", "Its runs, timed or not, include those on the perfect crystal, and the semilocal search for the defect's structures."]}}